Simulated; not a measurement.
{"material": "amorphous W₄₁N₃₃Al₁₃Ir₁₃", "nominal_atomic_percent": {"Al": 13.0, "Ir": 13.0, "N": 33.0, "W": 41.0}, "how_its_cells_were_made": "The learned potential PET-MAD-S 1.6 cooled 6 melts of about 100 atoms (starting temperature 4000 to 4400 K) at 87 to 97 K/ps, with its pressure corrected to DFT's, to 45% of their starting temperature, and then to 300 K in a few ps. VASP, in r²SCAN at one k-point, without spin, then relaxed each glass's atoms and volume at 0 K. Springs keep nitrogen atoms from pairing while a cell is hot, so a real melt might lose that nitrogen as gas. So fast a quench leaves more disorder than a real glass has, and the composition may really crystallise or unmix.", "cell": "Number 2 of 5. One cell's values scatter about the glass's.", "atoms_in_the_cell": {"Al": 13, "Ir": 13, "N": 34, "W": 42}, "structure": {"method": "A learned potential's quench, relaxed in r²SCAN by VASP.", "cubic_cell_side_angstrom": 11.085, "positions_angstrom": {"Al": [[10.09, 7.48, 7.92], [1.27, 6.51, 9.73], [3.34, 5.74, 3.15], [3.67, 2.6, 1.21], [2.39, 9.12, 3.71], [0.52, 3.75, 2.9], [3.02, 6.34, 5.88], [9.63, 0.73, 3.71], [7.76, 4.57, 9.44], [2.69, 1.54, 9.97], [5.57, 4.66, 6.92], [4.21, 7.8, 7.68], [0.59, 6.65, 3.59]], "Ir": [[0.21, 10.91, 7.76], [10.02, 5.61, 9.7], [8.11, 5.28, 7.09], [9.95, 6.94, 5.43], [9.35, 9.67, 9.05], [9.45, 5.3, 3.11], [0.52, 10.45, 4.88], [1.1, 2.22, 8.21], [1.2, 1.39, 3.33], [7.96, 8.64, 4.97], [9.62, 3.25, 8.19], [7.84, 7.19, 8.91], [2.59, 0.22, 1.16]], "N": [[1.52, 5.29, 2.53], [4.02, 4.21, 2.11], [3.31, 10.61, 7.62], [8.6, 8.46, 0.73], [6.43, 1.51, 6.93], [8.17, 1.0, 10.36], [4.79, 6.38, 6.65], [1.17, 8.41, 9.97], [5.6, 5.59, 3.36], [6.9, 10.43, 0.79], [6.14, 3.74, 5.3], [5.47, 8.95, 2.96], [0.16, 7.85, 2.01], [3.59, 10.28, 4.64], [5.57, 2.56, 0.67], [2.2, 7.35, 4.43], [9.42, 2.26, 2.06], [9.34, 10.22, 2.5], [2.67, 3.34, 10.82], [9.35, 2.39, 4.9], [4.49, 1.04, 9.51], [3.8, 8.39, 9.34], [7.6, 0.95, 3.53], [2.47, 7.76, 7.02], [0.79, 4.01, 5.79], [3.95, 5.69, 9.99], [3.84, 1.96, 5.26], [4.06, 3.82, 7.57], [5.27, 9.09, 6.89], [7.36, 4.5, 0.16], [6.16, 7.36, 0.72], [6.02, 10.18, 9.33], [3.4, 7.01, 1.69], [3.34, 4.77, 4.8]], "W": [[7.29, 5.37, 4.55], [9.26, 3.92, 0.85], [1.91, 8.24, 0.87], [7.24, 9.41, 7.63], [4.32, 7.29, 10.96], [5.39, 9.6, 4.98], [10.19, 1.18, 9.73], [2.02, 9.35, 8.24], [2.58, 0.69, 6.15], [7.17, 0.28, 5.44], [6.22, 4.27, 1.77], [10.44, 8.04, 11.03], [2.87, 4.35, 9.0], [2.63, 3.45, 6.22], [6.6, 7.18, 6.48], [3.67, 0.81, 3.45], [2.69, 5.31, 0.63], [0.55, 3.56, 10.49], [8.97, 10.55, 0.45], [0.62, 4.86, 7.73], [7.83, 2.8, 6.23], [6.44, 7.23, 2.75], [4.08, 10.18, 10.17], [7.95, 1.0, 8.29], [5.27, 0.07, 7.68], [0.14, 1.93, 5.8], [9.38, 10.2, 6.28], [9.03, 7.99, 2.76], [0.84, 10.4, 10.54], [7.99, 2.98, 3.33], [11.08, 5.82, 1.06], [6.17, 0.97, 10.7], [4.9, 10.26, 1.54], [6.86, 8.8, 10.56], [10.99, 1.61, 1.09], [5.99, 1.47, 2.39], [7.28, 10.09, 2.95], [0.85, 8.26, 5.96], [10.01, 4.31, 5.42], [4.63, 3.37, 4.13], [8.09, 6.43, 0.69], [0.3, 10.04, 2.19]]}}, "density": {"method": "The volume that VASP's r²SCAN gave after the learned potential's quench.", "known_error": "Against 31 measured amorphous metals it was 3% high on average, and its root-mean-square error in a change was 9%.", "g_per_cm3": 13.5}, "resistivity": {"method": "Calculated by the Kubo–Greenwood formula, in r²SCAN without spin, by our plane-wave PAW DFT code, at 500 eV on a shifted 3×3×3 mesh. The formula's delta function is broadened to a half-width of 0.1 eV at 1/e of its height. The conductivity is averaged over the axes. The structure is VASP's relaxed one, with no thermal motion, so the temperature enters only by the Fermi function. Spin–orbit coupling, localisation beyond the cell, and a real sample's impurities, voids and surfaces are left out.", "known_error": "It narrowly missed our bar on 93 measured amorphous metals with under 40% of Mn, Fe and Co. It was about 10% low on average, and the root-mean-square error of the logarithm was 26% (32% among films), against 53% for one constant. By a split made afterwards, the 71 that are based on transition metals give 21% against 28%, with 83% of clearly different pairs in the right order, where our bar is 85%. All ten that measure over 300 µΩ cm came out at 0.4 to 0.7 of that. Only one of the 93 held nitrogen, and none was a boride or phosphide of an early transition metal.", "cautions": ["Some of these results are doubtful; see the notes after them."], "at_300_k_microohm_cm": 340.0, "at_other_broadenings_microohm_cm": {"0.05 eV": 398.0, "0.2 eV": 325.0, "0.4 eV": 285.0}, "notes_on_the_results": {"cautions": ["In this cell, the program found no broadening at which the conductivity is level at 300 K.", "The ten checked alloys that were calculated at over 200 µΩ cm came out at 0.5 to 1.4 of their measured values, and mostly too low."]}}, "density_of_states": {"method": "Our sums over the same levels, in r²SCAN without spin, by our plane-wave PAW DFT code, each broadened by exp(−x²/s²) with s = 0.15 eV, and counting both spins.", "known_error": "It wasn't checked against measurements. A measured Sommerfeld coefficient is larger than the bare one, by the electrons' coupling to vibrations and spins.", "at_the_fermi_level_per_ev_and_atom": 0.37}, "run_times": ["r²SCAN ground state and Kubo–Greenwood sums in our DFT code (102 atoms): 202 s on 16 vCPUs (AMD EPYC)."]}